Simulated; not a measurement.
{"formula": "HfZr2Pd4Sb4", "space_group": "I-42m", "property": "orbital make-up of the electronic states", "method": {"name": "r²SCAN, with Löwdin's projections of the states", "program": "our DFT code", "known_error": "In our tests on 61 crystals, our DFT code and VASP agreed within 0.05 eV on a centre and 1 point on a share nine times in ten, but another choice of orbitals often changes a share by 10 to 60% of itself, and typically moves a centre by 0.1 eV, or by 0.3 for an early metal's d and 0.7 for a metal's p."}, "notes": ["Our DFT code projects the states on free atoms' orbitals, made orthogonal by Löwdin's method, and our own script averages over energy, so counts and shares are approximate.", "A shell's centre is the mean energy of the middle 80% of its filled states, over all its element's atoms, and its marks are the means around their 10% and 90% points. Its count includes its share of the bonds, so a formally empty shell has one too.", "Energies are from the valence-band top, and states are counted down to −12 eV, or −17 for Hf 5d, Zr 4d, Sb 5s and Sb 5p. A shell may have gaps between its marks, so its centre is a mean and needn't be a level. Weight in a distant band can pull a mark far out, and the centre too.", "The shares of the highest filled and the lowest empty state are means over any states that are degenerate with them. Those within 0.3 eV can differ, since a flatter band nearby can outweigh that state.", "The rest of the states lies in shells that aren't named, such as most elements' outer s, or in no orbital, as between the atoms. Most metals' empty p shells aren't projected on, so their neighbours' counts and shares take in part of that weight.", "These states are calculated without spin–orbit coupling, which would split Hf 5d and Sb 5p."], "caution": "The crystal's structure or ground state is in some doubt; see the notes after the results.", "structure": {"cell": {"a": 6.337, "c": 12.507}, "sites": [["Hf", "2a", 0, 0, 0], ["Zr", "4d", 0, 0.5, 0.25], ["Pd", "8i", 0.2389, 0.2389, 0.128], ["Sb", "4c", 0, 0.5, 0], ["Sb", "4e", 0, 0, 0.2605]], "relaxed_in": "r²SCAN", "starting_structure": "a calculated one from the Open Quantum Materials Database"}, "values": {"filled_shells": {"Hf 5d": {"electrons_per_atom": 2.9, "centre_eV": -2.52, "lower_mark_eV": -6.4, "upper_mark_eV": -0.4}, "Zr 4d": {"electrons_per_atom": 3.0, "centre_eV": -2.44, "lower_mark_eV": -6.0, "upper_mark_eV": -0.4}, "Pd 4d": {"electrons_per_atom": 9.2, "centre_eV": -3.83, "lower_mark_eV": -5.0, "upper_mark_eV": -2.2}, "Sb 5s": {"electrons_per_atom": 1.6, "centre_eV": -9.65, "lower_mark_eV": -10.4, "upper_mark_eV": -5.1}, "Sb 5p": {"electrons_per_atom": 3.7, "centre_eV": -2.92, "lower_mark_eV": -5.2, "upper_mark_eV": -0.7}}, "shares_within_0.3_eV_of_the_valence_band_top_percent": {"Zr 4d": 42, "Sb 5p": 30, "Hf 5d": 14, "Pd 4d": 7, "Sb 5s": 1, "the rest": 6}, "shares_within_0.3_eV_of_the_conduction_band_bottom_percent": {"Zr 4d": 43, "Pd 4d": 21, "Sb 5p": 19, "Hf 5d": 8, "Sb 5s": 2, "the rest": 6}, "shares_of_the_highest_filled_state_percent": {"Zr 4d": 52, "Hf 5d": 28, "Sb 5p": 11, "Pd 4d": 3, "the rest": 6}, "shares_of_the_lowest_empty_state_percent": {"Zr 4d": 34, "Pd 4d": 27, "Sb 5p": 19, "Sb 5s": 10, "the rest": 11}}, "ground_state": {"method": "r²SCAN", "program": "our DFT code", "energy_above_hull_meV_per_atom": 0, "magnetic_order": "none"}, "notes_on_the_results": {"notes": ["The remaining notes are on the crystal's structure and ground state.", "Without spin–orbit coupling, a narrow gap in r²SCAN of a compound of Sb, Te, Hg or Tl can be too wide as well as too narrow."]}, "run_times": {"this_property": ["Our DFT code, r²SCAN single point with density of states (11 atoms, 5×5×5 k-mesh, 10×10×10 k-mesh for the density of states): 33 s on 16 vCPUs (AMD EPYC)."]}}